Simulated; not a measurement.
{"formula": "Fr5AgBi2", "space_group": "R-3m", "property": "electric field gradients and quadrupole couplings", "method": {"name": "r²SCAN+rVV10", "program": "dft", "known_error": "In our tests on 74 crystals, 83 quadrupole couplings of various elements lay typically 10% from the measured ones, and within 25% four times in five, though small ones can be far off."}, "notes": ["The gradients are for atoms at rest. Vzz is the tensor's principal value of largest size. A coupling is the size of eQVzz/h, for the isotope's tabulated quadrupole moment Q (Stone, IAEA, INDC(NDS)-0833, 2021, and for Bi arXiv:2503.19488). A site's number counts its element's sites in the structure's order. The gradients are calculated with harder PAW data than usual, which can change the gradients at elements other than Bi by about a tenth.", "Spin–orbit coupling is left out, which can move the gradients at and beside Bi. In our tests it moved some heavy elements' by next to nothing, and Bi's in Bi₂Se₃ by over half.", "The remaining notes are on the crystal's structure and ground state.", "Nearly all the compounds of Fr from which the hull is built are copies of like elements' compounds, so a missing competing phase is likelier than usual.", "The ground state's two gaps alone don't show whether spin–orbit coupling has inverted the bands.", "With spin–orbit coupling a gap in r²SCAN+rVV10 is usually too narrow, unless the bands are inverted, so it needn't be nearer the real one than the gap without."], "caution": "The crystal's structure or ground state is in some doubt; see the notes after the results.", "values": {"sites": {"Fr1": {"Vzz_1e21_V_per_m2": 2.38, "asymmetry": 0.0}, "Fr2": {"Vzz_1e21_V_per_m2": 17.2, "asymmetry": 0.0}, "Fr3": {"Vzz_1e21_V_per_m2": 10.6, "asymmetry": 0.0}, "Ag": {"Vzz_1e21_V_per_m2": -18.8, "asymmetry": 0.0}, "Bi": {"Vzz_1e21_V_per_m2": 18.6, "asymmetry": 0.0, "Vzz_axis": "along c (towards a neighbouring Ag)", "isotope": "209Bi", "quadrupole_coupling_size_MHz": 189, "highest_NQR_line_MHz": 31.6}}}, "structure": {"cell": {"a": 6.622, "c": 30.946}, "sites": [["Fr", "3a", 0, 0, 0], ["Fr", "6c", 0, 0, 0.1379], ["Fr", "6c", 0, 0, 0.2827], ["Ag", "3b", 0, 0, 0.5], ["Bi", "6c", 0, 0, 0.4111]], "relaxed_in": "r²SCAN+rVV10", "starting_structure": "a guess, made by putting other elements into another crystal's structure, with its cell estimated from like compounds, by learned potentials and a fit to DFT's volumes"}, "ground_state": {"method": "r²SCAN+rVV10", "program": "dft", "energy_above_hull_meV_per_atom": 0, "magnetic_order": "none"}, "notes_on_the_results": {"notes": ["By Löwdin's projections, Bi's p orbital along the axis of Vzz holds 1.41 electrons, and the two across it 1.59 each on average. These counts move charge from anions to cations, so they compare only between sites with like neighbours, and to about 0.03 electron. In our tests an imbalance of under 0.2 electron followed the gradient poorly.", "The remaining notes are on the crystal's structure and ground state.", "In r²SCAN+rVV10, a gap as narrow as this crystal's is often half the real one, or less."]}, "run_times": {"this_property": ["r²SCAN+rVV10 single point with electric field gradients (8 atoms, 108 k-points, 800 eV cutoff): 88 s on 4 vCPUs (Intel Xeon).", "r²SCAN+rVV10 single point (8 atoms, 108 k-points): 56 s on 4 vCPUs (Intel Xeon).", "Together these used 9.6 vCPU-minutes."]}}